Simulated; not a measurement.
{"formula": "Sr4TeS3", "space_group": "R-3m", "property": "dielectric response", "method": {"name": "r²SCAN perturbation theory for the field, and r²SCAN+rVV10 finite displacements for the vibrations, at 0 K", "program": "dft", "known_error": "In our tests against measurements, in r²SCAN, electronic permittivities of main-group and closed-shell compounds were typically 4% too high (65 crystals), and static ones under 20 were 4% off (85, mostly measured at room temperature)."}, "notes": ["The indices and the reflectance, at normal incidence, hold well below the gap and above the vibrations, and the polarisability is by Clausius and Mossotti's relation. A single permittivity is a mean over directions, and the single index and the reflectance follow from the mean electronic permittivity. The principal indices are listed lowest first, and the birefringence is their spread.", "Tensors have x along a and y in the plane of a and b, and a Born tensor is that of the atom at its site's listed position, with a row for each direction of the field. An element's sites are numbered in the structure's order.", "The listed frequencies are harmonic, at Γ and transverse, with each degenerate set given once. Stability away from Γ wasn't calculated.", "The values leave out spin–orbit coupling.", "The remaining notes are on the crystal's structure and ground state.", "The gap in r²SCAN+rVV10 is typically 20 to 30% too narrow, by our tests.", "With spin–orbit coupling a gap in r²SCAN+rVV10 is usually too narrow, so it needn't be nearer the real one than the gap without."], "values": {"static_permittivity": 10.5, "electronic_permittivity": 4.66, "ionic_permittivity": 5.84, "refractive_index": 2.16, "principal_refractive_indices": [2.145, 2.167, 2.167], "birefringence": 0.022, "reflectance_below_the_gap": 0.135, "electronic_polarisability_Å3_per_formula_unit": 30.9, "static_permittivity_tensor": [[10.5, 0, 0], [0, 10.5, 0], [0, 0, 10.5]], "electronic_permittivity_tensor": [[4.7, 0, 0], [0, 4.7, 0], [0, 0, 4.6]], "born_charges_e": [{"site": "Sr1", "mean": 2.43, "tensor": [[2.39, 0, 0], [0, 2.39, 0], [0, 0, 2.5]]}, {"site": "Sr2", "mean": 2.3, "tensor": [[2.32, 0, 0], [0, 2.32, 0], [0, 0, 2.28]]}, {"site": "Te", "mean": -2.15, "tensor": [[-2.18, 0, 0], [0, -2.18, 0], [0, 0, -2.1]]}, {"site": "S1", "mean": -2.43, "tensor": [[-2.39, 0, 0], [0, -2.39, 0], [0, 0, -2.51]]}, {"site": "S2", "mean": -2.44, "tensor": [[-2.42, 0, 0], [0, -2.42, 0], [0, 0, -2.47]]}], "infrared_active_frequencies_cm-1": [64, 93, 119, 158, 181, 186, 202, 252], "permittivity_that_each_adds": [0.05, 0.05, 0.51, 1.11, 3.27, 0.05, 0.78, 0.01], "other_optical_frequencies_cm-1": [73, 104, 109, 173, 184, 264], "highest_polar_longitudinal_frequency_cm-1": 275}, "structure": {"cell": {"a": 4.357, "c": 42.986}, "sites": [["Sr", "6c", 0, 0, 0.127], ["Sr", "6c", 0, 0, 0.3812], ["Te", "3a", 0, 0, 0], ["S", "3b", 0, 0, 0.5], ["S", "6c", 0, 0, 0.2459]], "relaxed_in": "r²SCAN+rVV10", "starting_structure": "a calculated one from the Alexandria database"}, "ground_state": {"method": "r²SCAN+rVV10", "program": "dft", "energy_above_hull_meV_per_atom": 31, "magnetic_order": "none"}, "notes_on_the_results": {"notes": ["Of the 5.84 that the ions add to the mean permittivity, 3.27 comes from the vibration at 181 cm⁻¹ (kinetic energy 76% S and 24% Sr), 1.11 from that at 158 cm⁻¹ (53% Sr, 29% Te and 18% S) and 0.78 from that at 202 cm⁻¹ (72% S and 20% Sr). The lowest vibration that adds 0.1 or more is at 119 cm⁻¹ (50% Sr and 46% Te), and adds 0.51. The polar vibrations' mean frequency, weighted by what each adds and taken over inverse squares, is 167 cm⁻¹. That leaves out those under 93 cm⁻¹, which together add only 0.05.", "The lowest optical vibration's kinetic energy is 60% Sr and 31% Te, and the highest one's 77% S and 23% Sr.", "The structure's symmetry forbids piezoelectricity."]}, "run_times": {"this_property": ["r²SCAN+rVV10 finite-difference Γ-point phonons with their ground state (8 atoms, 100 k-points): 22 s on 16 vCPUs (AMD EPYC).", "r²SCAN DFPT permittivity and Born charges with their ground state (8 atoms, 100 k-points, further k-points of its own for the field's response): 15 s on 16 vCPUs (AMD EPYC).", "Together these used 9.9 vCPU-minutes."]}}